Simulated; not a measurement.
{"formula": "NaBr", "space_group": "Fm-3m", "property": "the electronic and static permittivities, Born charges and optical vibrations at Γ", "method": {"name": "the dielectric response, starting from the crystal as relaxed in PBE", "program": "our DFT code", "run_in": "PBE", "as_run": ["Our DFT code calculated the response to a field and the vibrations at Γ by perturbation theory in PBE, for the relaxed crystal."], "by_quantity": ["birefringence: PBE, of the electrons alone, at long wavelengths; in size", "refractive index: PBE, of the electrons alone, at long wavelengths"], "in_general": "Perturbation theory gives the electronic permittivity and, except in most magnets, the Born charges. Where it can't take the ground state's functional, another stands in. Harmonic vibrations give the ions' part. Against measurements, r²SCAN's electronic permittivity was typically 5% off (HSE06's 2%), at worst 31% high or 66% low, and the top frequency 3%. Across 120 crystals, r²SCAN's static permittivity was typically 4% off below 20, and 21% above. Our DFT code gives the electrons' response and force constants. A repeat uses VASP. Our own scripts take slopes where runs give only forces or Berry phases, impose symmetry and sum rules, find the modes, and apply Gonze and Lee's formulas."}, "notes": ["Our DFT code calculated the response to a field and the vibrations at Γ by perturbation theory in PBE, for the relaxed crystal."], "structure": {"cell": {"a": 6.033}, "sites": [["Na", "4a", 0, 0, 0], ["Br", "4b", 0.5, 0.5, 0.5]], "relaxed_in": "PBE", "starting_structure": "a measured one from the Crystallography Open Database"}, "values": {"electronic_permittivity": 2.83, "static_permittivity": 7.2, "refractive_index": 1.683, "birefringence": 0, "lowest_optical_vibration_at_Γ_in_cm⁻¹": 122, "highest_vibration_at_Γ_without_the_longitudinal_shift_in_cm⁻¹": 122, "highest_vibration_at_Γ_with_the_longitudinal_shift_in_cm⁻¹": 195}, "notes_on_the_results": {"notes": ["Electronic permittivity ε∞, with the ions held: 2.83. Well below the gap and above the vibrations, the mean gives a refractive index of 1.683.", "Born charges in e, as means over directions: Na +1.14, Br −1.14.", "Static permittivity, with the ions free and the cell held: 7.22. The ions' part comes from the vibration at 122 cm⁻¹, whose kinetic energy is 78% Na and 22% Br.", "Optical vibrations at Γ, without the longitudinal shift, in cm⁻¹: 122* (×3). Those marked * are infrared-active. With the field that a long polar wave brings, the highest frequency in any direction is 195 cm⁻¹."]}, "run_times": {"this_calculation": ["Our DFT code, PBE DFPT Γ-point phonons, permittivity and Born charges with their ground state (2 atoms, 6×6×6 k-mesh, 6×6×6 k-mesh for the field's response in a reduced basis): 5 s on 4 vCPUs (Intel Xeon)."]}}